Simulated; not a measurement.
{"formula": "Ti3Pt2In3", "space_group": "P-62m", "property": "plasma frequency and Fermi velocity", "method": {"name": "r²SCAN", "program": "The DFT code and BoltzTraP2 26.3.1", "known_error": "In our tests on 28 metals, its plasma frequencies missed the measured ones by 13% in the median and were mostly too high, most of all in the magnets Fe and FeSn, at 1.7 and 2.6 times the measured."}, "notes": ["BoltzTraP2 interpolated the bands from 784 irreducible k-points. The sums over the Fermi surface are at 300 K, without spin–orbit coupling. The plasma frequency is Drude's, unscreened. All electrons are taken to have one mean free path λ, which isn't calculated. Correlations that make electrons heavier are left out.", "These are the figures of the magnetic order that is given, and can change much with that order.", "The remaining notes are on the crystal's structure and ground state.", "r²SCAN can give a metal moments that are too large, or that the real one lacks, and can choose the wrong order."], "caution": "The crystal's structure or ground state is in some doubt; see the notes after the results.", "structure": {"cell": {"a": 7.422, "c": 3.034}, "sites": [["Ti", "3f", 0.4076, 0, 0], ["Pt", "2d", "1/3", "2/3", 0.5], ["In", "3g", 0.7628, 0, 0.5]], "relaxed_in": "r²SCAN", "starting_structure": "a calculated one from the Alexandria database"}, "values": {"plasma_frequency_eV": 2.95, "rms_fermi_velocity_1e5_m_per_s": 4.32, "resistivity_times_mean_free_path_1e-16_ohm_m2": 27.0, "lowest_plasma_frequency_eV": 1.85, "highest_plasma_frequency_eV": 4.39, "resistivity_times_mean_free_path_along_best_axis_1e-16_ohm_m2": 13.0, "resistivity_times_mean_free_path_along_worst_axis_1e-16_ohm_m2": 58.1, "spin_polarisation_of_current_percent": 1}, "ground_state": {"method": "r²SCAN", "program": "dft", "energy_above_hull_meV_per_atom": 0, "magnetic_order": "ferrimagnetic", "kind_of_order_is_decided_in_this_method": false}, "notes_on_the_results": {"notes": ["The plasma frequency is 1.85 eV in the ab plane and 4.39 along c, with a root mean square of 2.95.", "The resistivity times λ is 58.1 × 10⁻¹⁶ Ω m² in the ab plane and 13.0 along c, with a harmonic mean of 27.0.", "The mean plasma frequency is 2.10 eV for the majority spin and 2.07 eV for the minority spin, which add in squares. In these sums the two spins have 0.19 and 0.13 states per eV and atom, with root-mean-square velocities of 3.99 and 4.75 × 10⁵ m/s. With one relaxation time, the current's spin polarisation is 1%, in favour of the majority spin.", "The remaining notes are on the crystal's structure and ground state.", "The magnetic order is undecided, since most of the net moment is that of Ti spins, alone or in chains or layers, on which the other spins' couplings largely cancel, and no order was obtained that differs only in that these alternate."]}, "run_times": {"this_property": ["r²SCAN single point with band energies, 5 runs (8 atoms, 784 k-points, spin-polarised): from 33 s (bands at 128 k-points) to 55 s (bands at 784 k-points) on 16 vCPUs (AMD EPYC), summing to 3.6 min.", "BoltzTraP2, band interpolation and Boltzmann transport, 3 runs (8 atoms): from 7 s (11 bands, 128 irreducible k-points) to 10 s (12 bands, 784 irreducible k-points) on 4 vCPUs (Intel Xeon), summing to 25 s.", "Together these used 60 vCPU-minutes."]}}